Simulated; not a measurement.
{"formula": "La12Co5S", "space_group": "C2/m", "property": "orbital make-up of the electronic states", "method": {"name": "r²SCAN+rVV10, with Löwdin's projections of the states", "program": "our DFT code", "known_error": "In our tests on 61 crystals, our DFT code and VASP agreed within 0.05 eV on a centre and 1 point on a share nine times in ten, but another choice of orbitals often changes a share by 10 to 60% of itself, and typically moves a centre by 0.1 eV, or by 0.3 for an early metal's d and 0.7 for a metal's p."}, "notes": ["Our DFT code projects the states on free atoms' orbitals, made orthogonal by Löwdin's method, and our own script averages over energy, so counts and shares are approximate.", "A shell's centre is the mean energy of the middle 80% of its filled states, over all its element's atoms, and its marks are the means around their 10% and 90% points. Its count includes its share of the bonds, so a formally empty shell has one too.", "Energies are from the Fermi level, and states are counted down to −12 eV, or −17 for La 5d and S 3p. A shell may have gaps between its marks, so its centre is a mean and needn't be a level. Weight in a distant band can pull a mark far out, and the centre too.", "Densities of states are of both spins, and are converged to about 5%, except beside narrow peaks and in dips. Those at the Fermi level are averaged over about 0.1 eV, so beside a steep edge they take in its tail.", "The rest of the states lies in shells that aren't named, such as most elements' outer s, or in no orbital, as between the atoms. Most metals' empty p shells aren't projected on, so their neighbours' counts and shares take in part of that weight.", "The d shell of La is wide enough to take in part of the neighbours' states, so its weight in the filled states and at the Fermi level can be too high.", "The f shell of La is empty in the free atom, so its count is mixed in from other states, and its weight in the filled states and at the Fermi level depends much on the projection."], "caution": "The crystal's structure or ground state is in some doubt; see the notes after the results.", "values": {"filled_shells": {"La 5d": {"electrons_per_atom": 2.3, "centre_eV": -1.55, "lower_mark_eV": -3.1, "upper_mark_eV": -0.3}, "La 4f": {"electrons_per_atom": 0.2, "centre_eV": -1.45, "lower_mark_eV": -2.6, "upper_mark_eV": -0.3}, "Co 3d": {"electrons_per_atom": 7.9, "centre_eV": -1.71, "lower_mark_eV": -2.3, "upper_mark_eV": -1.1}, "S 3p": {"electrons_per_atom": 4.4, "centre_eV": -4.52, "lower_mark_eV": -4.6, "upper_mark_eV": -3.6}}, "states_at_the_fermi_level_per_eV_per_atom": 0.73, "mean_states_per_eV_per_atom_in_ranges_from_the_fermi_level": {"−1.5 to 0 eV": 1.12, "−0.3 to 0 eV": 0.68, "0 to 0.3 eV": 0.95, "0 to 1.5 eV": 1.33}, "shares_at_the_fermi_level_percent": {"La 5d": 68, "Co 3d": 9, "La 4f": 6, "the rest": 16}, "states_at_the_fermi_level_per_eV_per_atom_of_its_element": {"La 5d": 0.74, "La 4f": 0.07, "Co 3d": 0.24, "S 3p": 0.055}}, "structure": {"cell": {"a": 6.983, "b": 11.901, "c": 13.353, "beta": 103.54}, "sites": [["La", "4i", 0.1319, 0, 0.3524], ["La", "4i", 0.2775, 0, 0.8886], ["La", "8j", 0.1686, 0.3313, 0.3871], ["La", "8j", 0.2376, 0.1668, 0.1155], ["Co", "2a", 0, 0, 0], ["Co", "4g", 0, 0.3324, 0], ["Co", "4h", 0, 0.1367, 0.5], ["S", "2d", 0, 0.5, 0.5]], "relaxed_in": "r²SCAN+rVV10", "starting_structure": "a calculated one from the Alexandria database"}, "ground_state": {"method": "r²SCAN+rVV10", "program": "our DFT code", "energy_above_hull_meV_per_atom": 125, "magnetic_order": "antiferromagnetic"}, "notes_on_the_results": {"notes": ["Within 1.5 eV of the Fermi level the density of states, per eV and atom and averaged over about 0.1 eV, is highest (2.40) at the lower end of that range. Within 1.5 eV of the Fermi level it is lowest (0.67) at −0.10 eV.", "The remaining notes are on the crystal's structure and ground state.", "The crystal's relaxation moved far from the starting structure.", "The crystal's strongest bonds, judged by their lengths, formed layers before its relaxation, and now form a three-dimensional network.", "DFT often gives a metal weak moments that the real one lacks, so this one's may not be real."]}, "run_times": {"this_property": ["Our DFT code, r²SCAN+rVV10 single point with density of states (36 atoms, 80 k-points, 360-point k-mesh for the density of states, spin-polarised): 63 min on 32 vCPUs (Intel Xeon)."]}}